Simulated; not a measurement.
{"material": "amorphous Ge₃₅Sb₃₁Se₂₅S₉", "family": "infrared chalcogenide glasses", "design": {"base": "Ge", "second": "Se", "second_percent": 25, "third": "Sb", "third_percent": 31, "fourth": "S", "fourth_percent": 9}, "nominal_atomic_percent": {"Ge": 35.0, "S": 9.0, "Sb": 31.0, "Se": 25.0}, "method": "One cell of this glass, which learned potentials quenched from the melt and DFT then relaxed. One cell's values scatter about the glass's. The melts were cooled under a load, which was chosen to bring six trial glasses near their measured densities. So fast a quench leaves more disorder than a real glass has, and the composition may really crystallise or unmix. VASP then calculated the cells in r²SCAN+rVV10 at one k-point, without spin. A cell counts as relaxed if no force is over 0.15 eV/Å. A learned potential proposes how the ions follow a strain or a field, and directions in which it slides are pinned. That can leave one cell's modulus a fifth too high. The moduli are Voigt's averages, an upper bound. Neighbours are counted within 0.4 Å of the sum of their covalent radii but not across four-membered rings, and their means are over the atoms. The mean bond length averages each kind of bond's median. The formation energy is from the elements' crystals and molecules, whose runs had their own cutoff and k-meshes, with no correction. The electrons' responses are plain r²SCAN's. The spectrum is of independent electrons on a finer mesh, with the empty bands raised by HSE06's shift. Tauc's line is fitted where α is 100,000 to 400,000 per cm. The index is at 1550 nm, from that spectrum alone. The index leaves out the defects' absorption, below the Tauc gap or under 0.25 eV in r²SCAN. A nearly gapless cell's index can be a fifth from the others'.", "check_against_measurements": {"summary": "Against measurements on chalcogenide films and glasses, this method's mean error, and its root-mean-square error in a change, were: density 3% low and 4% (32 cases, and 1 with no value); Young's modulus 14% low and 20% (32 cases); index 7% high and 11% (18 cases); dielectric constant κ 4% high and 24% (8 cases, and 2 with no value); Tauc gap 22% low and 29% (27 cases). Over amorphous materials of all sorts, they were 1% high and 2% for 50 bond lengths, and 1% high and 13% for 53 coordination numbers. Between like materials the Tauc gap did no better than predicting no change. There were too few cases to judge dielectric constant κ. No formation energy or thermal conductivity was compared.", "properties": {"density": {"bar": "met", "least_change_taken_as_resolved": "10%"}, "Young's modulus": {"bar": "missed, with an error in a change of 20%, against a bar of 13% and 44% for predicting no change", "least_change_taken_as_resolved": "22%"}, "refractive index": {"bar": "missed, with an error in a change of 11%, against a bar of 3.5% and 22% for predicting no change", "least_change_taken_as_resolved": "13%"}, "mean bond length": {"bar": "missed, with an error in a change of 2.7% among films, against a bar of 2% and 22% for predicting no change", "least_change_taken_as_resolved": "4%"}, "mean coordination number": {"bar": "missed, with an error in a change of 13% (15% among films), against a bar of 10% and 69% for predicting no change", "least_change_taken_as_resolved": "17%"}}, "failed": {"Tauc gap, between like materials": "an error in a change of 29%, against a bar of 9% and 24% for predicting no change"}}, "atoms_in_the_cell": {"Ge": 34, "S": 9, "Sb": 30, "Se": 24}, "density_g_per_cm3": 5.125, "youngs_modulus_gpa": 30.863, "mean_coordination": 3.093, "mean_bond_length_angstrom": 2.583, "formation_energy_ev_per_atom": -0.032, "static_dielectric_constant": 28.485, "refractive_index": 4.533, "tauc_gap_ev": 0.497, "bulk_modulus_gpa": 22.158, "shear_modulus_gpa": 12.172, "electronic_dielectric_constant": 16.594, "hse06_gap_between_levels_at_gamma_ev": 0.681, "failures": [], "structure_from_the_learned_potential": {"cubic_cell_side_angstrom": 13.862, "positions_angstrom": {"Ge": [[10.131, 11.906, 0.651], [5.075, 2.67, 2.753], [2.959, 5.251, 4.522], [3.11, 0.192, 6.254], [11.785, 8.58, 6.293], [4.599, 2.129, 6.523], [7.15, 5.489, 11.958], [13.337, 12.381, 7.112], [9.321, 1.596, 12.433], [10.476, 5.2, 8.865], [1.661, 4.126, 8.334], [1.424, 0.235, 4.401], [4.799, 10.51, 3.238], [4.965, 3.853, 4.859], [12.962, 10.155, 0.893], [0.385, 2.293, 7.34], [13.472, 2.032, 4.959], [9.579, 13.579, 4.311], [7.484, 11.88, 12.01], [5.376, 5.748, 7.868], [10.493, 1.497, 7.551], [2.397, 10.19, 0.121], [7.952, 1.26, 0.596], [8.015, 9.601, 5.261], [3.603, 6.937, 2.747], [6.706, 6.567, 9.794], [8.535, 2.871, 6.565], [6.783, 1.228, 7.158], [0.258, 8.59, 11.742], [8.491, 13.83, 10.819], [8.918, 3.851, 11.486], [10.634, 2.988, 3.154], [4.073, 3.705, 8.296], [12.666, 8.903, 8.634]], "S": [[4.558, 10.106, 0.883], [3.255, 5.702, 10.989], [1.028, 10.347, 1.952], [11.556, 0.554, 5.74], [3.391, 8.825, 3.942], [10.457, 4.043, 1.125], [8.704, 3.684, 9.217], [13.43, 7.25, 10.027], [8.258, 7.064, 13.089]], "Sb": [[4.966, 4.973, 13.315], [13.82, 11.252, 11.063], [12.486, 2.775, 0.483], [12.795, 6.185, 2.967], [5.432, 12.553, 13.672], [1.329, 4.253, 11.011], [2.78, 2.778, 1.419], [3.221, 8.975, 9.544], [7.049, 5.202, 5.852], [4.961, 2.947, 10.671], [10.251, 7.674, 2.629], [9.6, 7.341, 5.413], [5.13, 0.121, 3.456], [7.389, 12.759, 6.038], [6.183, 0.518, 9.615], [6.724, 10.766, 9.733], [2.662, 7.886, 12.714], [1.551, 6.231, 6.608], [10.582, 13.251, 9.247], [11.814, 4.416, 5.042], [5.943, 7.164, 1.385], [9.198, 11.178, 7.767], [4.551, 11.696, 6.418], [7.385, 12.862, 1.964], [3.998, 7.881, 6.964], [6.909, 3.659, 1.2], [4.082, 11.757, 9.286], [2.601, 13.777, 2.003], [10.103, 7.731, 11.584], [0.087, 8.073, 4.82]], "Se": [[12.585, 8.112, 13.576], [8.941, 10.304, 13.102], [11.296, 10.195, 10.063], [2.298, 11.967, 12.417], [11.311, 10.933, 6.024], [0.485, 11.978, 4.893], [1.538, 0.289, 8.138], [8.87, 7.428, 9.167], [11.804, 1.037, 2.329], [0.771, 10.251, 8.256], [2.652, 2.017, 11.385], [11.199, 10.322, 2.488], [8.556, 2.031, 4.087], [1.426, 3.712, 3.487], [7.679, 5.667, 2.699], [1.917, 6.589, 1.034], [5.872, 1.326, 13.205], [6.42, 9.125, 6.993], [12.262, 2.739, 8.647], [12.53, 12.062, 13.43], [10.995, 5.087, 11.415], [5.677, 8.547, 10.798], [7.025, 9.357, 3.023], [11.68, 1.379, 12.321]]}}, "structure_relaxed_by_dft": {"cubic_cell_side_angstrom": 13.91, "positions_angstrom": {"Ge": [[10.082, 11.965, 0.61], [5.111, 2.585, 2.747], [3.142, 5.223, 4.556], [2.975, 13.903, 6.36], [11.802, 8.423, 6.382], [4.606, 1.893, 6.554], [7.148, 5.43, 11.978], [13.354, 12.272, 7.185], [9.535, 1.703, 12.571], [10.531, 5.193, 8.912], [1.669, 4.119, 8.168], [1.337, 0.165, 4.507], [4.177, 10.707, 3.195], [5.062, 3.691, 4.923], [12.91, 10.189, 0.799], [0.361, 2.246, 7.274], [13.553, 2.049, 4.866], [10.048, 13.643, 4.303], [7.538, 11.999, 12.071], [5.365, 5.792, 7.787], [10.574, 1.49, 7.594], [2.34, 10.207, 13.908], [8.203, 1.24, 0.724], [8.005, 9.972, 5.049], [3.619, 6.852, 2.64], [6.665, 6.538, 9.815], [8.535, 2.656, 6.56], [6.823, 0.933, 7.125], [0.213, 8.557, 11.802], [8.694, 0.021, 10.986], [8.979, 3.852, 11.529], [10.624, 3.28, 3.191], [4.083, 3.663, 8.17], [12.659, 8.821, 8.689]], "S": [[4.408, 10.238, 0.846], [3.497, 5.465, 10.95], [0.957, 10.295, 1.826], [11.693, 0.493, 5.863], [3.303, 8.703, 3.897], [10.478, 4.371, 1.137], [8.789, 3.64, 9.279], [13.461, 7.194, 10.095], [8.262, 7.019, 13.123]], "Sb": [[5.058, 4.861, 13.543], [13.851, 11.208, 10.991], [12.562, 3.203, 0.455], [12.956, 6.335, 3.072], [5.545, 12.785, 13.746], [1.32, 4.316, 10.882], [2.716, 2.757, 1.505], [3.432, 8.81, 9.709], [7.189, 5.04, 5.929], [4.74, 3.113, 10.646], [10.432, 7.737, 2.476], [9.642, 7.258, 5.24], [5.152, 0.071, 3.656], [7.911, 12.709, 5.857], [6.392, 0.447, 9.697], [6.591, 11.393, 9.62], [2.584, 7.8, 12.792], [1.812, 6.387, 6.629], [10.684, 13.341, 9.328], [11.563, 4.874, 5.15], [5.854, 7.249, 1.18], [9.299, 11.215, 7.946], [4.354, 11.645, 6.604], [7.319, 12.708, 2.166], [4.216, 8.229, 6.944], [7.051, 3.673, 1.354], [3.754, 11.677, 9.382], [2.658, 13.814, 2.166], [10.092, 7.705, 11.631], [0.172, 8.183, 4.977]], "Se": [[12.559, 8.091, 13.619], [8.831, 10.309, 13.219], [11.318, 10.153, 10.125], [2.17, 11.994, 12.401], [11.323, 10.776, 6.113], [0.345, 11.936, 4.902], [1.419, 0.205, 8.21], [8.885, 7.371, 9.22], [11.859, 1.424, 2.266], [0.72, 10.144, 8.254], [2.501, 2.031, 11.417], [11.199, 10.373, 2.475], [8.727, 1.933, 4.152], [1.456, 3.764, 3.632], [7.463, 5.889, 2.756], [1.765, 6.538, 1.089], [6.175, 1.443, 13.286], [6.834, 8.923, 6.855], [12.351, 2.728, 8.682], [12.485, 12.072, 13.362], [11.054, 5.11, 11.473], [5.814, 8.591, 10.777], [6.641, 10.078, 2.996], [11.913, 1.591, 12.417]]}}, "run_times": ["melt and quench on a learned NEP in LAMMPS, and an anneal on PET-MAD-S 1.6, 6 runs (97 to 103 atoms): 1,100 to 1,210 s each on 4 vCPUs (AMD EPYC).", "r²SCAN+rVV10 relaxation in VASP, 6 runs (97 to 103 atoms): 847 to 1,423 s each on 16 vCPUs (AMD EPYC, Intel Xeon).", "r²SCAN response to a field in VASP, 3 runs (97 to 103 atoms): 1,468 to 2,233 s each on 16 vCPUs (Intel Xeon).", "r²SCAN+rVV10 force constants in VASP, 3 runs (97 to 103 atoms): 331 to 763 s each on 16 vCPUs (AMD EPYC, Intel Xeon).", "r²SCAN+rVV10 elastic constants in VASP, 6 runs (97 to 103 atoms): 843 to 1,331 s each on 16 vCPUs (AMD EPYC, Intel Xeon).", "HSE06 levels in VASP, 4 runs (97 to 103 atoms): 147 to 238 s each on 16 vCPUs (AMD EPYC, Intel Xeon).", "r²SCAN optical spectrum in VASP, 4 runs (97 to 103 atoms): 411 to 827 s each on 16 vCPUs (AMD EPYC, Intel Xeon).", "r²SCAN response to a field in VASP, with no result: 67 s on 16 vCPUs (AMD EPYC)."]}